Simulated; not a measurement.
{"formula": "Pu2NCl3", "space_group": "Iba2", "property": "Bader charges", "method": {"name": "r²SCAN+U (U = 1 eV on Pu), with Bader's analysis of the density", "program": "our DFT code", "known_error": "In our tests on over 100 crystals, our DFT code's and VASP's mean charges of an element differed by 0.01 e in the median, and by about 0.3 e at most, in perchlorates, where our DFT code's match a calculation with all the electrons."}, "notes": ["A Bader charge is not an oxidation state: in a salt it's usually smaller, and in an alloy it also counts how the atoms share the space.", "Our own script averages the atoms' charges, and gives any maximum of the density on a bond between two like atoms of a non-metal or metalloid to those atoms.", "The values leave out spin–orbit coupling.", "The remaining notes are on the crystal's structure and ground state.", "An order of f orbitals can distort a crystal far more here than it really does.", "With spin–orbit coupling a gap in r²SCAN+U is usually too narrow, so it needn't be nearer the real one than the gap without.", "r²SCAN+U can choose the wrong magnetic order, or give one to a crystal that really has none."], "caution": "The crystal's structure or ground state is in some doubt; see the notes after the results.", "values": {"mean_charges_e": {"Pu": 1.96, "N": -1.65, "Cl": -0.76}, "mean_basin_volumes_Å3": {"Pu": 20.7, "N": 14.6, "Cl": 28.5}}, "structure": {"cell": {"a": 6.77, "b": 13.632, "c": 6.132}, "sites": [["Pu", "8c", 0.1763, 0.0927, 0], ["N", "4a", 0, 0, 0.2341], ["Cl", "4b", 0, 0.5, 0.2337], ["Cl", "8c", 0.1645, 0.2062, 0.4114]], "relaxed_in": "r²SCAN+U (U = 1 eV on Pu)", "starting_structure": "a guess, made by putting other elements into another crystal's structure, and relaxing or resizing it with learned potentials"}, "ground_state": {"method": "r²SCAN+U", "program": "our DFT code", "energy_above_hull_meV_per_atom": 0, "magnetic_order": "antiferromagnetic"}, "notes_on_the_results": {"notes": ["The remaining notes are on the crystal's structure and ground state.", "The crystal's relaxation began in space group Ibam with 12 atoms in the primitive cell, and didn't keep that symmetry.", "The ground state's moments on plutonium are the spins alone, without the orbital moments that spin–orbit coupling brings. The real moments on plutonium, and their order, may be quite different, or they may vanish.", "Against the structure on which the magnetic orders were first compared, the lowest one's relaxation shifts atoms by up to 0.08 Å.", "The ground state's band edges weren't searched for again with spin–orbit coupling, so its gap with that may be too wide."]}, "run_times": {"this_property": ["Our DFT code, r²SCAN+U single point with Bader charges (48 atoms, 32 k-points, spin-polarised): 15 min on 16 vCPUs (AMD EPYC)."]}}